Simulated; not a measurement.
{"formula": "Ce2Co3Si5", "space_group": "Ibam", "property": "Bader charges", "method": {"name": "r²SCAN, with Bader's analysis of the density", "program": "our DFT code", "known_error": "In our tests on over 100 crystals, our DFT code's and VASP's mean charges of an element differed by 0.01 e in the median, and by about 0.3 e at most, in perchlorates, where our DFT code's match a calculation with all the electrons."}, "notes": ["Sites are numbered by element in the order of the structure's list, and are given only where an element's atoms differ by 0.05 e or more.", "A Bader charge is not an oxidation state: in a salt it's usually smaller, and in an alloy it also counts how the atoms share the space.", "Our own script averages the atoms' charges, and gives any maximum of the density on a bond between two like atoms of a non-metal or metalloid to those atoms.", "Electrons between the atoms, as in an electride, count as an atom's unless the density has a maximum there.", "The remaining notes are on the crystal's structure and ground state.", "r²SCAN leaves the 4f electron of trivalent Ce at the Fermi level, which can make an insulator a metal. A partly filled 4f shell has several states in r²SCAN, and a calculation can end in one that is up to 0.1 eV per atom above the lowest.", "r²SCAN can give a metal moments that are too large, or that the real one lacks, and can choose the wrong order."], "caution": "The crystal's structure or ground state is in some doubt; see the notes after the results.", "structure": {"cell": {"a": 9.586, "b": 11.205, "c": 5.639}, "sites": [["Ce", "8j", 0.2372, 0.3693, 0], ["Co", "4a", 0, 0, 0.25], ["Co", "8j", 0.1168, 0.6353, 0], ["Si", "4b", 0.5, 0, 0.25], ["Si", "8g", 0, 0.2382, 0.25], ["Si", "8j", 0.1472, 0.1059, 0]], "relaxed_in": "r²SCAN", "starting_structure": "a calculated one from the Materials Project"}, "values": {"mean_charges_e": {"Ce": 1.47, "Co": -0.7, "Si": -0.17}, "charges_of_unlike_sites_e": {"Co1": -0.45, "Co2": -0.82, "Si1": -0.03, "Si2": -0.13, "Si3": -0.27}, "mean_basin_volumes_Å3": {"Ce": 18.1, "Co": 13.8, "Si": 14.7}}, "ground_state": {"method": "r²SCAN", "program": "our DFT code", "energy_above_hull_meV_per_atom": 0, "magnetic_order": "antiferromagnetic", "kind_of_order_is_decided_in_this_method": false}, "notes_on_the_results": {"notes": ["The remaining notes are on the crystal's structure and ground state.", "The magnetic order is undecided, since the lowest states are too close to rank with confidence."]}, "run_times": {"this_property": ["Our DFT code, r²SCAN single point with Bader charges (40 atoms, 180 k-points, spin-polarised): 9.3 min on 16 vCPUs (AMD EPYC)."]}}